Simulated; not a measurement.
{"formula": "C18H22Br4Hg2S2", "space_group": "P-1", "property": "relaxed structure and formation energy", "method": {"name": "r²SCAN+rVV10", "program": "dft", "known_error": "On molecular and organic crystals with hydrogen in our tests, none with a Hubbard U, it put 14 formation energies 0.1 eV per atom below their measured enthalpies, and made volumes 5% too small, on average. Its competing phases and elements may have used any of our builds. Put on one zero, their energies agreed within 0.13 meV per atom in nine of ten, but about one magnetic run in fifty ended in another state."}, "notes": ["The values with spin–orbit coupling rest on a further run, with no atom moved. All the others leave it out.", "The hull is built from a list of measured and predicted phases of these elements, in the same method. Most of those were relaxed by a learned potential and then loosely by DFT, which in a few left the potential's cell as it was.", "The formation energy leaves out zero-point energy, which matters with so much hydrogen.", "An organic compound can lie far above the hull and still keep, since its bonds change only over high barriers.", "The groups are judged by their atoms' distances, and leave out bonds to metals.", "A label such as C1 counts that element's sites, in the structure's order.", "Our list of phases has no other structure of this formula, so none was compared.", "The gap in r²SCAN+rVV10 is typically 20 to 30% too narrow, by our tests."], "values": {"formation_energy_eV_per_atom": -0.129, "energy_above_hull_meV_per_atom": 86, "cohesive_energy_eV_per_atom": 4.37, "band_gap_eV": 3.15, "gap_is_direct": false, "least_direct_gap_eV": 3.17, "density_g_per_cm3": 2.93, "volume_Å3_per_atom": 12.07, "magnetic_order": "none", "formation_energy_with_spin_orbit_eV_per_atom": -0.129, "band_gap_with_spin_orbit_eV": 3.13, "least_direct_gap_with_spin_orbit_eV": 3.15, "covalent_groups_of_non_metals_per_formula_unit": {"C18H22S2": 1}, "dimensions_of_bonding": 1, "is_polar": false, "nearest_neighbours_Å": {"C–H": 1.08, "C–C": 1.39, "C–S": 1.81, "Hg–S": 2.54, "Hg–Br": 2.56}, "neighbours": {"Hg": "1 S at 2.54 Å and 4 Br (2 at 2.56 to 2.66 and 2 at 3.02 to 3.14 Å)", "C1": "3 C (2 at 1.40 and 1 at 1.49 Å)", "C2, C3, C5, C6 and C7": "1 H at 1.08 to 1.09 Å and 2 C at 1.39 to 1.40 Å (C–C–C 120°)", "C4 and C8": "2 H at 1.09 Å (108 to 109° apart), 1 C at 1.49 to 1.52 Å and 1 S at 1.81 to 1.84 Å (C–C–S 109 to 111°)", "C9": "2 H at 1.09 Å (107° apart) and 2 C at 1.52 Å (C–C–C 110°)", "H1, H2, H3, H4, H5, H6, H7, H8, H9, H10 and H11": "1 C at 1.08 to 1.09 Å", "S": "2 C at 1.81 and 1.84 Å (102° apart) and 1 Hg at 2.54 Å", "Br1 and Br2": "2 Hg (1 at 2.56 to 2.66 and 1 at 3.02 to 3.14 Å) (86 to 91° apart)"}, "shortest_distances_of_other_pairs_Å": {"Hg–C": 3.42, "Hg–Hg": 3.95}, "lowest_mixture_of_other_formulas": [{"formula": "CH4", "space_group": "I-43m", "share_of_atoms": 0.573, "formation_energy_eV_per_atom": -0.258, "structure_is_from": "the Materials Project"}, {"formula": "C", "share_of_atoms": 0.26}, {"formula": "HgBr2", "space_group": "Cmc2_1", "share_of_atoms": 0.125, "formation_energy_eV_per_atom": -0.542, "structure_is_from": "the Materials Project"}, {"formula": "S", "share_of_atoms": 0.042}], "energy_above_that_mixture_meV_per_atom": 86}, "measured": ["Measured at an unlisted temperature: a = 7.847 Å, b = 8.843 Å, c = 9.639 Å, α = 70.08°, β = 75.26° and γ = 88.53° (Che et al., Acta Crystallographica E, 2005; COD 2207707). The relaxed volume is 4.5% smaller. In the measured cell, the relaxed fractional coordinates put every atom but H within 0.27 Å of its measured place, and every H within 0.48 Å. A measured place of H is often rough, above all where it was found with X-rays, which hardly see H and put it too near the atom that it is bonded to. One Hg atom's 3 nearest Br in the measured crystal lie at a mean of 2.67 Å, and in the relaxed one the same atoms lie at a mean of 2.74 Å. Either the calculation or the measurement may be at fault, since published coordinates are often much less sure than the cell.", "Measured: volume 12.64 Å³/atom (293 K, diffraction)."], "structure": {"cell": {"a": 7.704, "b": 8.598, "c": 9.73, "alpha": 71.22, "beta": 73.22, "gamma": 91.5}, "sites": [["Hg", "2i", 0.2342, 0.5121, 0.0487], ["C", "2i", 0.0191, 0.833, 0.2841], ["C", "2i", 0.065, 0.1488, 0.5753], ["C", "2i", 0.0772, 0.1464, 0.8207], ["C", "2i", 0.2083, 0.7863, 0.2499], ["C", "2i", 0.2417, 0.1079, 0.5407], ["C", "2i", 0.2538, 0.1044, 0.7863], ["C", "2i", 0.3359, 0.0848, 0.6466], ["C", "2i", 0.4127, 0.5215, 0.3297], ["C", "2i", 0.4092, 0.5204, 0.4867], ["H", "2i", 0.0086, 0.8337, 0.5074], ["H", "2i", 0.0136, 0.1617, 0.93], ["H", "2i", 0.2907, 0.8437, 0.1302], ["H", "2i", 0.2802, 0.8166, 0.3214], ["H", "2i", 0.3048, 0.0952, 0.4304], ["H", "2i", 0.297, 0.4296, 0.5746], ["H", "2i", 0.3263, 0.0862, 0.8696], ["H", "2i", 0.3836, 0.6409, 0.498], ["H", "2i", 0.4348, 0.401, 0.3176], ["H", "2i", 0.4723, 0.0492, 0.6211], ["H", "2i", 0.5186, 0.6146, 0.2373], ["S", "2i", 0.1935, 0.56, 0.3001], ["Br", "2i", 0.1527, 0.6626, 0.8072], ["Br", "2i", 0.4008, 0.242, 0.0886]], "relaxed_in": "r²SCAN+rVV10", "before_relaxation": {"source": "a measured one from the Crystallography Open Database", "space_group": "P-1", "cell": {"a": 7.847, "b": 8.843, "c": 9.639, "alpha": 70.08, "beta": 75.26, "gamma": 88.53}, "sites": [["Hg", "2i", 0.2222, 0.4855, 0.0562], ["C", "2i", 0.0065, 0.8272, 0.2743], ["C", "2i", 0.0602, 0.1502, 0.5878], ["C", "2i", 0.1006, 0.1474, 0.8262], ["C", "2i", 0.1904, 0.7805, 0.2319], ["C", "2i", 0.2341, 0.1052, 0.5508], ["C", "2i", 0.2704, 0.1052, 0.7862], ["C", "2i", 0.3363, 0.0829, 0.6502], ["C", "2i", 0.4049, 0.519, 0.3306], ["C", "2i", 0.4088, 0.5235, 0.4846], ["H", "2i", 0.0094, 0.8353, 0.4801], ["H", "2i", 0.0563, 0.1592, 0.9208], ["H", "2i", 0.2388, 0.8258, 0.122], ["H", "2i", 0.2637, 0.8217, 0.28], ["H", "2i", 0.2799, 0.0904, 0.4577], ["H", "2i", 0.3164, 0.4491, 0.5636], ["H", "2i", 0.3416, 0.0916, 0.8528], ["H", "2i", 0.3869, 0.631, 0.4874], ["H", "2i", 0.4362, 0.4138, 0.3254], ["H", "2i", 0.4512, 0.0525, 0.6251], ["H", "2i", 0.492, 0.5989, 0.2515], ["S", "2i", 0.1884, 0.5587, 0.2962], ["Br", "2i", 0.1413, 0.6694, 0.8219], ["Br", "2i", 0.4088, 0.2448, 0.0902]]}}, "notes_on_the_results": {"notes": ["DFT reaches this structure both by itself and after a learned potential has taken the relaxation's first steps. No distortion of lower symmetry was looked for, except any that an order of spins or orbitals brings, so the crystal may be unstable against one.", "Through its 1 S and 4 Br, Hg shares edges with 2 Hg. That count leaves out C.", "The strongest bonds, judged by their lengths, form chains, and the shortest contact between those is H–H at 2.18 Å. Between atoms other than H it is Hg–Br at 3.14 Å.", "The formation energy is relative to solid Hg, graphite, H₂ molecules, orthorhombic S₈ and solid Br₂.", "No moments survive from a start with parallel spins.", "The band gap is indirect, from a point near k = (0.06, 0.54, 0.31) to a point near k = (0.11, 0.25, 0.13). At their nearest, the two edges' k-points lie 0.22 Å⁻¹ apart. The least direct gap lies at a point near k = (0.06, 0.46, 0.31). Here k is in the reciprocal axes of the conventional cell."]}, "run_times": {"relaxation_and_ground_state": ["The learned potential PET-MAD, first guess at the structure, which DFT may not use (48 atoms): 23 s on 4 vCPUs (Intel Xeon).", "r²SCAN+rVV10 single point, 3 runs (48 atoms): from 7 s (12 k-points) to 19 s (18 k-points, spin-polarised) on 16 vCPUs (AMD EPYC), summing to 39 s.", "r²SCAN+rVV10 relaxation, 4 runs (48 atoms): from 10 s (18 k-points, 2 steps) to 33 s (18 k-points, 14 steps) on 16 vCPUs (AMD EPYC), summing to 86 s.", "r²SCAN+rVV10 single point with band energies, 3 runs (48 atoms, 18 k-points): from 10 s (bands at 15 k-points) to 19 s (bands at 76 k-points) on 16 vCPUs (AMD EPYC), summing to 43 s.", "r²SCAN+rVV10+SOC single point with band energies (48 atoms, 12 k-points, bands at 14 k-points): 26 s on 16 vCPUs (AMD EPYC).", "Together these used 53 vCPU-minutes."]}}